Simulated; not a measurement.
{"formula": "MoSeS", "space_group": "P-6m2", "property": "point defect", "of": {"defect": "interstitial S"}, "method": {"name": "HSE06 supercell at one k-point, with the atoms held where r²SCAN+rVV10 left them after a search in PBEsol, and corrected for its size", "program": "VASP 6.6.1, with our DFT code for the band gap and the permittivities, and pydefect 0.10.1 for the correction", "known_error": "This sort of defect wasn't checked systematically, but donors' levels deeper than 0.1 eV were 0.3 eV from measured ones on average, and anion vacancies' 0.5 eV."}, "notes": ["Charges from 0 to −2 were calculated, in a supercell of 54 atoms whose images lie 9.7 Å apart. There, at one mean-value k-point, away from Γ, VASP relaxed nine defect structures with PBEsol, and then, with r²SCAN+rVV10, the best at each charge that the defect held. A relaxation stops, often at its first step in the second functional, once it is predicted to gain under 4 meV more in the first or 8 meV in the second, and that gain is counted. One that runs out of steps may have up to 50 meV left. The size correction (after Kumagai and Oba) uses a static permittivity of 6.4 to 15.8 by axis.", "VASP then ran HSE06 on one of the defect's structures and on the perfect cell, with the atoms held. Those are the states that were stable in r²SCAN or might become so, and the hybrid hasn't tested any other charge. The valence-band top is the perfect cell's highest level, moved by r²SCAN's step from its k-point to the true top, and the gap of 1.0 eV is HSE06's by our DFT code.", "Only its likeliest places were calculated, so a lower one may have been missed. Only the nearest neighbours are listed, so longer bonds may be left out."], "caution": "Some of these results are doubtful; see the notes after them.", "values": {"host_band_gap_eV": 0.99, "stable_charges": [0], "further_charges_may_be_stable": true, "transition_levels": []}, "structure": {"cell": {"a": 3.237, "c": 12.766}, "sites": [["Mo", "1a", 0, 0, 0], ["Mo", "1d", "1/3", "2/3", 0.5], ["Se", "2g", 0, 0, 0.3683], ["S", "2h", "1/3", "2/3", 0.1204]], "relaxed_in": "r²SCAN+rVV10", "starting_structure": "a calculated one from the Alexandria database"}, "ground_state": {"method": "r²SCAN+rVV10", "program": "our DFT code", "energy_above_hull_meV_per_atom": 13, "magnetic_order": "none"}, "notes_on_the_results": {"notes": ["The defect is neutral at every Fermi level, with no level found in the gap. No positive state was found to be stable in the gap. No negative state was found to be stable in the gap.", "Counting from the valence-band top, the study from r²SCAN+rVV10's energies, in the same gap, has no level in the gap.", "At a charge of 0, it has 1 S at 1.96 Å and 1 Se at 2.42 Å.", "At a charge of 0 at least one starting structure didn't settle, or rearranged the whole cell, and is left out. No run was made at a positive charge, since the search stops where PBEsol shows no level of the defect's own for more holes, so such a state isn't ruled out.", "The remaining notes are on the crystal's structure and ground state.", "At its size, the gap in r²SCAN+rVV10 is typically 20 to 40% too narrow, by our tests, and can be under half the real one."]}, "run_times": {"this_property": ["Our DFT code, r²SCAN single point, 2 runs (6 atoms): 5 s (98 k-points) and 7 s (432 k-points) on 4 vCPUs (AMD EPYC).", "Our DFT code, r²SCAN single point with band energies, 3 runs (6 atoms): from 6 s (300 k-points, bands at 13 k-points) to 13 s (300 k-points, bands at 124 k-points) on 4 vCPUs (AMD EPYC), summing to 30 s.", "Our DFT code, HSE06 single point with band energies (6 atoms, 243 k-points, bands at 2 k-points): 40 s on 16 vCPUs (AMD EPYC).", "Our DFT code, HSE06 single point (6 atoms, 243 k-points): 28 s on 16 vCPUs (AMD EPYC).", "Our DFT code, r²SCAN DFPT Γ-point phonons, permittivity and Born charges with their ground state (6 atoms, 300 k-points, further k-points of its own for the field's response): 24 s on 16 vCPUs (AMD EPYC).", "pydefect, finite-size charge corrections, 6 runs: 2 to 3 s each on 4 vCPUs (AMD EPYC), summing to 14 s.", "Its runs, timed or not, include those on the perfect crystal, and the semilocal search for the defect's structures."]}}